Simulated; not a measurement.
{"formula": "RbBiBeS3", "space_group": "P2_1/m", "property": "electric field gradients and quadrupole couplings", "method": {"name": "r²SCAN+rVV10", "program": "dft", "known_error": "In our tests on 74 crystals, 83 quadrupole couplings of various elements lay typically 10% from the measured ones, and within 25% four times in five, though small ones can be far off."}, "notes": ["The gradients are for atoms at rest. Vzz is the tensor's principal value of largest size. A coupling is the size of eQVzz/h, for the isotope's tabulated quadrupole moment Q (Stone, IAEA, INDC(NDS)-0833, 2021, and for Bi arXiv:2503.19488). A site's number counts its element's sites in the structure's order. The gradients are calculated with harder PAW data than usual, which can change the gradients at elements other than Bi by about a tenth.", "Spin–orbit coupling is left out, which can move the gradients at and beside Bi. In our tests it moved some heavy elements' by next to nothing, and Bi's in Bi₂Se₃ by over half.", "The remaining notes are on the crystal's structure and ground state.", "Without spin–orbit coupling, the gap in r²SCAN+rVV10 of a compound of Pb, Bi or Po can be far wider than the real one, as it is in PbTe and Bi₂Te₃.", "With spin–orbit coupling a gap in r²SCAN+rVV10 is usually too narrow, so it needn't be nearer the real one than the gap without."], "caution": "Some of these results are doubtful; see the notes after them.", "values": {"sites": {"Rb": {"Vzz_1e21_V_per_m2": -3.6, "asymmetry": 0.56, "isotope": "87Rb", "quadrupole_coupling_size_MHz": 11.6, "highest_NQR_line_MHz": 6.1}, "Bi": {"Vzz_1e21_V_per_m2": -12.1, "asymmetry": 0.47, "Vzz_axis": "towards a neighbouring S", "isotope": "209Bi", "quadrupole_coupling_size_MHz": 123, "highest_NQR_line_MHz": 20.2}, "Be": {"Vzz_1e21_V_per_m2": -0.31, "asymmetry": 0.03, "isotope": "9Be", "quadrupole_coupling_size_MHz": 0.402, "highest_NQR_line_MHz": 0.201}, "S1": {"Vzz_1e21_V_per_m2": -4.58, "asymmetry": 0.77, "isotope": "33S", "quadrupole_coupling_size_MHz": 7.69, "highest_NQR_line_MHz": 4.21}, "S2": {"Vzz_1e21_V_per_m2": -2.81, "asymmetry": 0.83, "isotope": "33S", "quadrupole_coupling_size_MHz": 4.71, "highest_NQR_line_MHz": 2.61}, "S3": {"Vzz_1e21_V_per_m2": 5.95, "asymmetry": 0.52, "isotope": "33S", "quadrupole_coupling_size_MHz": 9.99, "highest_NQR_line_MHz": 5.21}}}, "structure": {"cell": {"a": 9.059, "b": 3.876, "c": 9.442, "beta": 106.13}, "sites": [["Rb", "2e", 0.2214, 0.25, 0.1766], ["Bi", "2e", 0.1491, 0.25, 0.6564], ["Be", "2e", 0.5981, 0.25, 0.0755], ["S", "2e", 0.4847, 0.25, 0.849], ["S", "2e", 0.839, 0.25, 0.1313], ["S", "2e", 0.8488, 0.25, 0.5656]], "relaxed_in": "r²SCAN+rVV10", "starting_structure": "a calculated one from the Alexandria database"}, "ground_state": {"method": "r²SCAN+rVV10", "program": "dft", "energy_above_hull_meV_per_atom": 70, "magnetic_order": "none"}, "notes_on_the_results": {"notes": ["By Löwdin's projections, Bi's p orbital along the axis of Vzz holds 0.71 electrons, and the two across it 0.71 each on average. These counts move charge from anions to cations, so they compare only between sites with like neighbours, and to about 0.03 electron. In our tests an imbalance of under 0.2 electron followed the gradient poorly.", "Where the asymmetry is near 1, Vzz's sign and axis say little."]}, "run_times": {"this_property": ["r²SCAN+rVV10 single point with electric field gradients (12 atoms, 120 k-points, 800 eV cutoff): 26 s on 16 vCPUs (Intel Xeon).", "r²SCAN+rVV10 single point (12 atoms, 120 k-points): 17 s on 16 vCPUs (Intel Xeon).", "Together these used 11 vCPU-minutes."]}}